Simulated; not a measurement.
{"formula": "Mg3Ru2", "space_group": "P4_132", "property": "surface energy and work function", "of": {"face": "(1 1 0)", "terminations": ["2 Mg, with Mg at 0.43 Å, 2 Mg at 0.83 Å and 2 Ru at 1.22 Å beneath it as cut", "Mg, with 2 Mg at 0.40 Å and 2 Ru at 0.79 Å beneath it as cut"]}, "method": {"name": "r²SCAN on a slab", "program": "dft", "known_error": "In our r²SCAN tests, work functions were 0.2 eV too low on average and up to 0.7 (37 faces of 16 crystals), and five elements' mean surface energies within 21% of measurement; compounds' are untested."}, "notes": ["The surface stress is rough: in our test on one face of a metal, it went from 0.8 to 1.9 N/m with the mesh and the thickness.", "The cut breaks 26.7 Mg–Ru (2.80 to 2.96 Å), 17.8 Mg–Mg (2.86 to 2.92 Å) and 3.0 Ru–Ru (2.54 Å) bonds per nm², for the two new faces together.", "The slab's two sides differ, so its energy and stress are their means, and any pair of numbers is in the order of the terminations.", "The slab is bare and stoichiometric. A learned potential (PET-OMat) chose its cut and starting positions, from which r²SCAN relaxed it, with its middle held. A reconstruction may have been missed, and no other thickness was tried."], "values": {"mean_surface_energy_J_per_m2": 1.41, "work_function_eV": [3.5, 3.87], "mean_tensile_surface_stress_averaged_over_directions_N_per_m": 0.9, "outer_atoms_move_out_from_slab_middle_A": [{"Mg": 0.01}, {"Mg": 0.07}]}, "structure": {"cell": {"a": 6.911}, "sites": [["Mg", "12d", 0.125, 0.2059, 0.4559], ["Ru", "8c", 0.0754, 0.0754, 0.0754]], "relaxed_in": "r²SCAN", "starting_structure": "a measured one from the Crystallography Open Database", "slab": {"atoms": 60, "thickness_A": 14.7, "surface_cell": {"a": 6.91, "b": 9.77, "gamma": 90.0}}}, "ground_state": {"method": "r²SCAN", "program": "dft", "energy_above_hull_meV_per_atom": 0, "magnetic_order": "none"}, "notes_on_the_results": {"notes": ["Another cut of this face gives 1.4 J/m²."]}, "run_times": {"this_property": ["The learned potential PET-OMat, first guess at the structure, which DFT may not use (20 atoms): 8 s on 4 vCPUs (Intel Xeon).", "The learned potential PET-OMat, screening and relaxations of candidate slabs, 4 runs: from 51 s (at most 112 atoms, 1 face) to 2.5 min (at most 112 atoms, 7 faces) on 16 vCPUs, summing to 7.2 min.", "r²SCAN relaxation in a fixed cell, 2 runs (60 atoms, 24 k-points, cell with vacuum, 5 steps): 91 s to 2.5 min each on 16 vCPUs (AMD EPYC).", "r²SCAN single point, 2 runs (60 atoms, 48 k-points, cell with vacuum): 1.8 to 3.0 min each on 16 vCPUs.", "r²SCAN single point, 3 runs (20 atoms): from 2.8 min (640 k-points) to 8.0 min (612 k-points) on 4 vCPUs (Intel Xeon), summing to 16 min.", "r²SCAN relaxation in a fixed cell, 3 runs (cell with vacuum): from 54 s (60 atoms, 16 k-points, 6 steps) to 73 s (40 atoms, 36 k-points, 5 steps) on 16 vCPUs (AMD EPYC), summing to 3.1 min.", "r²SCAN single point, 3 runs (cell with vacuum): from 46 s to 64 s (both of those: 60 atoms, 36 k-points) on 16 vCPUs (AMD EPYC), summing to 2.8 min.", "Together these used 6.9 vCPU-hours.", "These runs were for 5 cuts of its faces together."]}}